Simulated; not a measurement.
{"series": "Responses to fields and strains: ZrO2 with n Gd on cation sites and n F on anion sites, in a cell of 32 formula units, stress-free", "what_changes": "the number n", "about": "These values are gathered from the members' own records, and the series may have further members that aren't given here. A pair of members is compared in the methods that have both. The methods disagree on it if two put it in opposite orders, each by more than any stated margin, and it's otherwise too close to tell if one is within that margin. Signs are counted likewise. A percentage is null where the mean size is within the margin. Agreement between methods doesn't show that they're right.", "quantities": [{"quantity": "the polar phase's mean static permittivity", "methods_and_checks": ["DFT, for one domain at 0 K, from structures that the learned potential PET-MAD proposed. Each functional has its own relaxations. Against measurements, the static permittivity of stress-free cells in r²SCAN+rVV10 had errors of −31 to +145% (8 values) in HfO2 and its alloys and −11 to +27% (6 values) in ZrO2 and its alloys."], "members": [{"member": "n = 0 (Zr32O64)", "r²SCAN+rVV10": 25.0, "r²SCAN": 25.8, "PBEsol": 26.4, "LDA": 24.5, "HSE06": 24.8}, {"member": "n = 1 (Zr31GdO63F)", "r²SCAN+rVV10": 24.9, "r²SCAN": 25.7, "PBEsol": 26.2, "LDA": 24.4, "HSE06": 24.7}, {"member": "n = 2 (Zr30Gd2O62F2)", "r²SCAN+rVV10": 24.7, "r²SCAN": 25.5, "PBEsol": 26.0, "LDA": 24.2, "HSE06": 24.6}, {"member": "n = 4 (Zr28Gd4O60F4)", "r²SCAN+rVV10": 24.3, "r²SCAN": 25.1, "PBEsol": 25.6, "LDA": 23.8, "HSE06": 24.3}], "agreement": {"margin": 0.2, "all methods": {"on_each_member's_sign": {"agree": 4, "disagree": 0}, "on_each_pair's_order": {"agree": 3, "disagree": 0, "too_close_to_tell": 3}}, "r²SCAN against r²SCAN+rVV10": {"on_each_member's_sign": {"agree": 4, "disagree": 0}, "on_each_pair's_order": {"agree": 4, "disagree": 0, "too_close_to_tell": 2}, "mean_difference": 0.8, "mean_absolute_difference_as_percent_of_the_mean_size": 3.2, "mean_absolute_difference_in_changes_between_members_as_percent_of_their_mean_size": 0.0}, "PBEsol against r²SCAN+rVV10": {"on_each_member's_sign": {"agree": 4, "disagree": 0}, "on_each_pair's_order": {"agree": 4, "disagree": 0, "too_close_to_tell": 2}, "mean_difference": 1.33, "mean_absolute_difference_as_percent_of_the_mean_size": 5.4, "mean_absolute_difference_in_changes_between_members_as_percent_of_their_mean_size": 13.0}, "LDA against r²SCAN+rVV10": {"on_each_member's_sign": {"agree": 4, "disagree": 0}, "on_each_pair's_order": {"agree": 4, "disagree": 0, "too_close_to_tell": 2}, "mean_difference": -0.5, "mean_absolute_difference_as_percent_of_the_mean_size": 2.0, "mean_absolute_difference_in_changes_between_members_as_percent_of_their_mean_size": 0.0}, "HSE06 against r²SCAN+rVV10": {"on_each_member's_sign": {"agree": 4, "disagree": 0}, "on_each_pair's_order": {"agree": 3, "disagree": 0, "too_close_to_tell": 3}, "mean_difference": -0.125, "mean_absolute_difference_as_percent_of_the_mean_size": 0.5, "mean_absolute_difference_in_changes_between_members_as_percent_of_their_mean_size": 30.4}}}, {"quantity": "the polar phase's e33, in C/m²", "methods_and_checks": ["DFT, for one domain at 0 K, from structures that the learned potential PET-MAD proposed. Each functional has its own relaxations. Signs are for an axis along the polarisation, as counted from the fluorite structure. This quantity wasn't checked against measurements in HfO2 or ZrO2."], "members": [{"member": "n = 0 (Zr32O64)", "r²SCAN+rVV10": -1.66, "r²SCAN": -1.48, "PBEsol": -1.56, "LDA": -1.78, "HSE06": -1.41}, {"member": "n = 1 (Zr31GdO63F)", "r²SCAN+rVV10": -1.65, "r²SCAN": -1.47, "PBEsol": -1.53, "LDA": -1.75, "HSE06": -1.39}, {"member": "n = 2 (Zr30Gd2O62F2)", "r²SCAN+rVV10": -1.58, "r²SCAN": -1.4, "PBEsol": -1.46, "LDA": -1.67, "HSE06": -1.32}, {"member": "n = 4 (Zr28Gd4O60F4)", "r²SCAN+rVV10": -1.43, "r²SCAN": -1.26, "PBEsol": -1.31, "LDA": -1.5, "HSE06": -1.19}], "agreement": {"margin": 0.015, "all methods": {"on_each_member's_sign": {"agree": 4, "disagree": 0}, "on_each_pair's_order": {"agree": 5, "disagree": 0, "too_close_to_tell": 1}}, "r²SCAN against r²SCAN+rVV10": {"on_each_member's_sign": {"agree": 4, "disagree": 0}, "on_each_pair's_order": {"agree": 5, "disagree": 0, "too_close_to_tell": 1}, "mean_difference": 0.177, "mean_absolute_difference_as_percent_of_the_mean_size": 11.2, "mean_absolute_difference_in_changes_between_members_as_percent_of_their_mean_size": 3.9}, "PBEsol against r²SCAN+rVV10": {"on_each_member's_sign": {"agree": 4, "disagree": 0}, "on_each_pair's_order": {"agree": 5, "disagree": 0, "too_close_to_tell": 1}, "mean_difference": 0.115, "mean_absolute_difference_as_percent_of_the_mean_size": 7.3, "mean_absolute_difference_in_changes_between_members_as_percent_of_their_mean_size": 7.9}, "LDA against r²SCAN+rVV10": {"on_each_member's_sign": {"agree": 4, "disagree": 0}, "on_each_pair's_order": {"agree": 5, "disagree": 0, "too_close_to_tell": 1}, "mean_difference": -0.095, "mean_absolute_difference_as_percent_of_the_mean_size": 6.0, "mean_absolute_difference_in_changes_between_members_as_percent_of_their_mean_size": 21.1}, "HSE06 against r²SCAN+rVV10": {"on_each_member's_sign": {"agree": 4, "disagree": 0}, "on_each_pair's_order": {"agree": 5, "disagree": 0, "too_close_to_tell": 1}, "mean_difference": 0.253, "mean_absolute_difference_as_percent_of_the_mean_size": 16.0, "mean_absolute_difference_in_changes_between_members_as_percent_of_their_mean_size": 9.2}}}, {"quantity": "the polar phase's d33 with its plane clamped, in pm/V", "methods_and_checks": ["DFT, for one domain at 0 K, from structures that the learned potential PET-MAD proposed. Each functional has its own relaxations. Signs are for an axis along the polarisation, as counted from the fluorite structure. This quantity wasn't checked against measurements in HfO2 or ZrO2."], "members": [{"member": "n = 0 (Zr32O64)", "r²SCAN+rVV10": -4.43, "r²SCAN": -3.9, "PBEsol": -4.29, "LDA": -4.76, "HSE06": -3.56}, {"member": "n = 1 (Zr31GdO63F)", "r²SCAN+rVV10": -4.48, "r²SCAN": -3.94, "PBEsol": -4.29, "LDA": -4.75, "HSE06": -3.57}, {"member": "n = 2 (Zr30Gd2O62F2)", "r²SCAN+rVV10": -4.34, "r²SCAN": -3.82, "PBEsol": -4.1, "LDA": -4.55, "HSE06": -3.45}, {"member": "n = 4 (Zr28Gd4O60F4)", "r²SCAN+rVV10": -4.05, "r²SCAN": -3.55, "PBEsol": -3.82, "LDA": -4.19, "HSE06": -3.25}], "agreement": {"margin": 0.05, "all methods": {"on_each_member's_sign": {"agree": 4, "disagree": 0}, "on_each_pair's_order": {"agree": 5, "disagree": 0, "too_close_to_tell": 1}}, "r²SCAN against r²SCAN+rVV10": {"on_each_member's_sign": {"agree": 4, "disagree": 0}, "on_each_pair's_order": {"agree": 5, "disagree": 0, "too_close_to_tell": 1}, "mean_difference": 0.523, "mean_absolute_difference_as_percent_of_the_mean_size": 12.1, "mean_absolute_difference_in_changes_between_members_as_percent_of_their_mean_size": 9.4}, "PBEsol against r²SCAN+rVV10": {"on_each_member's_sign": {"agree": 4, "disagree": 0}, "on_each_pair's_order": {"agree": 5, "disagree": 0, "too_close_to_tell": 1}, "mean_difference": 0.2, "mean_absolute_difference_as_percent_of_the_mean_size": 4.6, "mean_absolute_difference_in_changes_between_members_as_percent_of_their_mean_size": 24.6}, "LDA against r²SCAN+rVV10": {"on_each_member's_sign": {"agree": 4, "disagree": 0}, "on_each_pair's_order": {"agree": 5, "disagree": 0, "too_close_to_tell": 1}, "mean_difference": -0.238, "mean_absolute_difference_as_percent_of_the_mean_size": 5.5, "mean_absolute_difference_in_changes_between_members_as_percent_of_their_mean_size": 45.7}, "HSE06 against r²SCAN+rVV10": {"on_each_member's_sign": {"agree": 4, "disagree": 0}, "on_each_pair's_order": {"agree": 5, "disagree": 0, "too_close_to_tell": 1}, "mean_difference": 0.867, "mean_absolute_difference_as_percent_of_the_mean_size": 20.1, "mean_absolute_difference_in_changes_between_members_as_percent_of_their_mean_size": 25.4}}}, {"quantity": "the tetragonal phase's mean static permittivity", "methods_and_checks": ["DFT, for one domain at 0 K, from structures that the learned potential PET-MAD proposed. Each functional has its own relaxations. Against measurements, the static permittivity of stress-free cells in r²SCAN+rVV10 had errors of −31 to +145% (8 values) in HfO2 and its alloys and −11 to +27% (6 values) in ZrO2 and its alloys."], "members": [{"member": "n = 0 (Zr32O64)", "r²SCAN+rVV10": 48.7, "r²SCAN": 56.8, "PBEsol": 51.5, "LDA": 40.2, "HSE06": 52.3}, {"member": "n = 1 (Zr31GdO63F)", "r²SCAN+rVV10": 49.5, "r²SCAN": 58.9, "PBEsol": 52.7, "LDA": 40.1, "HSE06": 56.1}, {"member": "n = 2 (Zr30Gd2O62F2)", "r²SCAN+rVV10": 44.9, "r²SCAN": 52.9, "PBEsol": 47.6, "LDA": 37.5, "HSE06": 49.3}, {"member": "n = 4 (Zr28Gd4O60F4)", "note": "In r²SCAN, PBEsol and HSE06 the tetragonal cell has distorted with the cell's own period, and only 75 to 79% of the Hf and Zr that could have eight bonds keep them. That can halve its permittivity.", "r²SCAN+rVV10": 39.4, "r²SCAN": 43.6, "PBEsol": 42.1, "LDA": 36.3, "HSE06": 42.0}], "agreement": {"margin": 0.4, "all methods": {"on_each_member's_sign": {"agree": 4, "disagree": 0}, "on_each_pair's_order": {"agree": 5, "disagree": 0, "too_close_to_tell": 1}}, "r²SCAN against r²SCAN+rVV10": {"on_each_member's_sign": {"agree": 4, "disagree": 0}, "on_each_pair's_order": {"agree": 6, "disagree": 0}, "mean_difference": 7.42, "mean_absolute_difference_as_percent_of_the_mean_size": 16.3, "mean_absolute_difference_in_changes_between_members_as_percent_of_their_mean_size": 46.0}, "PBEsol against r²SCAN+rVV10": {"on_each_member's_sign": {"agree": 4, "disagree": 0}, "on_each_pair's_order": {"agree": 6, "disagree": 0}, "mean_difference": 2.85, "mean_absolute_difference_as_percent_of_the_mean_size": 6.2, "mean_absolute_difference_in_changes_between_members_as_percent_of_their_mean_size": 4.7}, "LDA against r²SCAN+rVV10": {"on_each_member's_sign": {"agree": 4, "disagree": 0}, "on_each_pair's_order": {"agree": 5, "disagree": 0, "too_close_to_tell": 1}, "mean_difference": -7.1, "mean_absolute_difference_as_percent_of_the_mean_size": 15.6, "mean_absolute_difference_in_changes_between_members_as_percent_of_their_mean_size": 58.7}, "HSE06 against r²SCAN+rVV10": {"on_each_member's_sign": {"agree": 4, "disagree": 0}, "on_each_pair's_order": {"agree": 6, "disagree": 0}, "mean_difference": 4.3, "mean_absolute_difference_as_percent_of_the_mean_size": 9.4, "mean_absolute_difference_in_changes_between_members_as_percent_of_their_mean_size": 37.5}}}, {"quantity": "the monoclinic phase's mean static permittivity", "methods_and_checks": ["DFT, for one domain at 0 K, from structures that the learned potential PET-MAD proposed. Each functional has its own relaxations. Against measurements, the static permittivity of stress-free cells in r²SCAN+rVV10 had errors of −31 to +145% (8 values) in HfO2 and its alloys and −11 to +27% (6 values) in ZrO2 and its alloys."], "members": [{"member": "n = 0 (Zr32O64)", "r²SCAN+rVV10": 19.8, "r²SCAN": 20.1, "PBEsol": 20.6, "LDA": 19.5, "HSE06": 19.2}, {"member": "n = 1 (Zr31GdO63F)", "r²SCAN+rVV10": 19.7, "r²SCAN": 20.0, "PBEsol": 20.5, "LDA": 19.3, "HSE06": 19.2}, {"member": "n = 2 (Zr30Gd2O62F2)", "r²SCAN+rVV10": 19.5, "r²SCAN": 19.9, "PBEsol": 20.3, "LDA": 19.2, "HSE06": 19.2}, {"member": "n = 4 (Zr28Gd4O60F4)", "r²SCAN+rVV10": 18.9, "r²SCAN": 19.4, "PBEsol": 19.8, "LDA": 18.6, "HSE06": 18.8}], "agreement": {"margin": 0.2, "all methods": {"on_each_member's_sign": {"agree": 4, "disagree": 0}, "on_each_pair's_order": {"agree": 3, "disagree": 0, "too_close_to_tell": 3}}, "r²SCAN against r²SCAN+rVV10": {"on_each_member's_sign": {"agree": 4, "disagree": 0}, "on_each_pair's_order": {"agree": 3, "disagree": 0, "too_close_to_tell": 3}, "mean_difference": 0.375, "mean_absolute_difference_as_percent_of_the_mean_size": 1.9, "mean_absolute_difference_in_changes_between_members_as_percent_of_their_mean_size": 24.1}, "PBEsol against r²SCAN+rVV10": {"on_each_member's_sign": {"agree": 4, "disagree": 0}, "on_each_pair's_order": {"agree": 4, "disagree": 0, "too_close_to_tell": 2}, "mean_difference": 0.825, "mean_absolute_difference_as_percent_of_the_mean_size": 4.2, "mean_absolute_difference_in_changes_between_members_as_percent_of_their_mean_size": 10.3}, "LDA against r²SCAN+rVV10": {"on_each_member's_sign": {"agree": 4, "disagree": 0}, "on_each_pair's_order": {"agree": 4, "disagree": 0, "too_close_to_tell": 2}, "mean_difference": -0.325, "mean_absolute_difference_as_percent_of_the_mean_size": 1.7, "mean_absolute_difference_in_changes_between_members_as_percent_of_their_mean_size": 10.3}, "HSE06 against r²SCAN+rVV10": {"on_each_member's_sign": {"agree": 4, "disagree": 0}, "on_each_pair's_order": {"agree": 3, "disagree": 0, "too_close_to_tell": 3}, "mean_difference": -0.375, "mean_absolute_difference_as_percent_of_the_mean_size": 1.9, "mean_absolute_difference_in_changes_between_members_as_percent_of_their_mean_size": 58.6}}}]}